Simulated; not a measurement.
{"formula": "KTlCdCl6", "space_group": "P312", "property": "electric field gradients and quadrupole couplings", "method": {"name": "r²SCAN+rVV10", "program": "dft", "known_error": "In our tests on 74 crystals, 83 quadrupole couplings of various elements lay typically 10% from the measured ones, and within 25% four times in five, though small ones can be far off."}, "notes": ["The gradients are for atoms at rest. Vzz is the tensor's principal value of largest size. A coupling is the size of eQVzz/h, for the isotope's tabulated quadrupole moment Q (Stone, IAEA, INDC(NDS)-0833, 2021).", "Spin–orbit coupling is left out, which can move the gradients at and beside Tl. In our tests it moved some heavy elements' by next to nothing, and Bi's in Bi₂Se₃ by over half.", "We haven't compared a gradient at Tl with measurement, so the known error doesn't cover it.", "The remaining notes are on the crystal's structure and ground state.", "The gap of a halide in r²SCAN+rVV10 is typically 25 to 35% too narrow, by our tests."], "caution": "Some of these results are doubtful; see the notes after them.", "values": {"sites": {"K": {"Vzz_1e21_V_per_m2": -0.4, "asymmetry": 0.0, "isotope": "39K", "quadrupole_coupling_size_MHz": 0.576, "highest_NQR_line_MHz": 0.288}, "Tl": {"Vzz_1e21_V_per_m2": 0.125, "asymmetry": 0.0}, "Cd": {"Vzz_1e21_V_per_m2": 0.41, "asymmetry": 0.0}, "Cl": {"Vzz_1e21_V_per_m2": 10.9, "asymmetry": 0.98, "isotope": "35Cl", "quadrupole_coupling_size_MHz": 21.6, "highest_NQR_line_MHz": 12.4}}}, "structure": {"cell": {"a": 6.759, "c": 6.624}, "sites": [["K", "1a", 0, 0, 0], ["Tl", "1d", "1/3", "2/3", 0.5], ["Cd", "1f", "2/3", "1/3", 0.5], ["Cl", "6l", 0.0026, 0.3709, 0.273]], "relaxed_in": "r²SCAN+rVV10", "starting_structure": "a calculated one from the Alexandria database"}, "ground_state": {"method": "r²SCAN+rVV10", "program": "dft", "energy_above_hull_meV_per_atom": 5, "magnetic_order": "none"}, "notes_on_the_results": {"notes": ["By Löwdin's projections, Cl's p orbital along the axis of Vzz holds 1.71 electrons, and the two across it 1.92 each on average. These counts move charge from anions to cations, so they compare only between sites with like neighbours, and to about 0.03 electron. In our tests such counts followed large changes of a gradient, but not always those of about 10%.", "Where the asymmetry is near 1, Vzz's sign and axis say little."]}, "run_times": {"this_property": ["r²SCAN+rVV10 single point with electric field gradients (9 atoms, 150 k-points): 43 s on 4 vCPUs (Intel Xeon).", "r²SCAN+rVV10 single point (9 atoms, 150 k-points): 31 s on 4 vCPUs (Intel Xeon).", "Together these used 4.9 vCPU-minutes."]}}